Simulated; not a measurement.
{"step": "CH3CH* → CH2CH* + H*", "face": "RuAl(100)", "about": "Part of a network of reactions for the thermal atomic layer deposition of RuAl on itself. The slab was cut from the crystal at rev-vdW-DF2's lattice (a = 2.993 Å), and is 8.8 Å thick, with its lowest 57% of atoms held and Al outermost. In rev-vdW-DF2 it had the lowest surface energy of 8 endings of 5 low-index faces that aren't polar, each in its smallest cell, at chemical potentials midway between those of the film's equilibria with its two neighbouring solids. In rev-vdW-DF2's tests of this slab with Cl, CO and an adatom, a finer k-mesh than the energies' moved an energy of adsorption by up to 0.02 eV (0.9%), a wider cell (where the site was the same) by 0.02 eV (0.9%), and more held layers by 0.02 eV (1.2%), where the percentages are of those energies' mean size.", "method": "Plane-wave PAW DFT in our DFT code. rev-vdW-DF2 made the structures and vibrations, from starts that learned potentials proposed, and r²SCAN+rVV10, optB88-vdW and RPBE are single points on those structures. optB88-vdW is close kin to rev-vdW-DF2, so their agreement shows little, and RPBE has no dispersion, so it binds large fragments too weakly. A star marks what is adsorbed. Each fragment is alone in its cell on a clean face, where a film that grows is crowded and rough. Energies are electronic, with no zero-point energy unless they say so. The slab is Al48Ru36, with its lowest 48 atoms held, in a cell of 1.07 nm² by 25 Å, with a dipole correction. Its k-mesh is 2×2 shifted for structures and 3×3 for energies, which are extrapolated from a Gaussian smearing of 0.2 eV. Each energy had a search for lower electronic states. rev-vdW-DF2's also tested for a magnet, and the other methods have spin only where it found one. Wavenumbers are with the slab held still, so by the reduced mass the stretch of a bond to one of its atoms is too low, by up to about half where that atom is much the lighter. Reactants and products are each at their lowest found, and apart, from runs that aren't among those timed here. Atoms count as bonded within 1.22 times the sum of their covalent radii plus 0.1 Å, and hollows of different stacking aren't told apart.", "search": "The learned potential PET-MAD began 18 scans and 40 guesses with the bonds half made, and refined the lowest, which it also tried at 24 other places. Another learned potential climbed from 32 copies of the lowest tops. DFT tried 2 of the lowest paths, and a lower one may exist. Moves between sites and conformers are taken to be faster than the step. One calculator jumped between all these structures, which is the likely cause of any warning on its trajectory's energy.", "known_errors": ["Against 15 barriers of small molecules on Ru, Rh, Ir and NiAl, derived from measurements (three are those of functionals that match molecular beams, one of them RPBE), the mean absolute error was 0.41 eV (46% of the mean size) in rev-vdW-DF2, 0.50 (55%) in r²SCAN+rVV10, 0.35 (39%) in optB88-vdW and 0.16 (18%) in RPBE. On average rev-vdW-DF2 put the 7 from the gas 0.56 eV (77%) too low, the 5 splittings on the surface 0.29 eV (31%) too low and the 3 recombinations 0.28 eV (22%) too high. In rev-vdW-DF2, 29 differences between them of over 0.2 eV (0.87 on average) were 58% off, and 86% had the right sign. So rev-vdW-DF2 missed our pass mark (0.2 eV and 25%, with differences under 50% off and 85% right in sign). RPBE met it. Trends between faces are barely tested. No measured case had a halogen, a precursor or a large ligand, or was on Mo or a silicide.", "A random 162 steps were searched again on PET-MAD alone, about three times as hard and from another seed. In rev-vdW-DF2 its top was over 0.1 eV lower (about 14% of a typical barrier) in 24, and that much higher in 11. Only 10 of the lower ones were converged saddles that lead to the products, and those were at most 0.5 eV lower.", "As a test of the program alone, VASP made r²SCAN+rVV10 single points on the same structures for 1099 steps of smaller fragments without spin. Its barriers differed from our DFT code's by a mean 0.004 eV (0.6% of their mean size), and by at most 0.03."], "outcome": "The top is a saddle that was converged on DFT's forces, with a negative curvature along its mode. DFT relaxations from its two sides gave the structures before and after it. Those could stop at 0.05 eV/Å, so either may be a shelf and no true minimum.", "top_above_the_reactants_eV": {"rev-vdW-DF2": 0.88, "r²SCAN+rVV10": 0.93, "optB88-vdW": 0.87, "RPBE": 0.96, "range": "0.09 eV, 10% of their mean size (0.06 eV without RPBE)"}, "reaction_energy_eV": {"rev-vdW-DF2": 0.21, "r²SCAN+rVV10": 0.28, "optB88-vdW": 0.13, "RPBE": 0.13, "range": "0.15 eV, 80% of their mean size (0.15 eV without RPBE)", "signs": "agree"}, "rates": {"about": "By transition-state theory, at kT/h over the highest in free energy of the top and the two sides, with no tunnelling, diffusion or count of equivalent paths. Where two fragments meet, a constant is per site, and is to be multiplied by both coverages. The adsorbate's atoms vibrate harmonically on a rigid slab, with imaginary modes and those under 50 cm⁻¹ raised to that, which understates the entropy of what is loosely bound.", "°C": [200, 300, 400], "forward": {"rev-vdW-DF2_zero_point_change_to_the_top_eV": -0.15, "rev-vdW-DF2_prefactor_over_the_top_at_300_°C_per_s": "3.9e+12", "log10_rate_constant_per_s": {"rev-vdW-DF2": [4.8, 6.2, 7.2], "r²SCAN+rVV10": [4.2, 5.7, 6.8], "optB88-vdW": [4.8, 6.2, 7.2], "RPBE": [3.8, 5.4, 6.5], "range": [1.0, 0.8, 0.7], "range_without_RPBE": [0.6, 0.5, 0.4]}}, "backward": {"rev-vdW-DF2_zero_point_change_to_the_top_eV": -0.03, "rev-vdW-DF2_prefactor_over_the_top_at_300_°C_per_s": "5.1e+11", "log10_rate_constant_per_s": {"rev-vdW-DF2": [4.9, 6.1, 6.9], "r²SCAN+rVV10": [5.0, 6.2, 7.0], "optB88-vdW": [4.1, 5.5, 6.4], "RPBE": [3.1, 4.6, 5.6], "range": [1.9, 1.6, 1.4], "range_without_RPBE": [0.9, 0.7, 0.6]}}}, "in_rev-vdW-DF2": {"apart": {"CH3CH*": "C to 2 Al", "CH2CH*": "C to 1 Al", "H*": "H to 1 Al"}, "along_the_path": {"before": {"eV_against_the_top_on_the_structures_mesh": -0.87, "parting_C3–H5_Å": 1.11, "bonded": "C to 2 Al"}, "top": {"eV_against_the_top_on_the_structures_mesh": 0.0, "parting_C3–H5_Å": 1.77, "bonded": "C to 2 Al; H to 1 Al"}, "after": {"eV_against_the_top_on_the_structures_mesh": -0.6, "parting_C3–H5_Å": 3.41, "bonded": "C to 1 Al; H to 1 Al"}}, "at_the_top": {"bonds_to_the_slab_Å": {"C1–Al(s)": [2.05, 2.25], "H5–Al(s)": [1.71]}, "own_bonds_Å": {"C1–H2": 1.11, "C1–C3": 1.4, "C3–H4": 1.1, "C3–H6": 1.1}, "bader_charge_e": -1.58, "bader_charges_e": {"C1": -0.97, "H2": -0.02, "C3": -0.04, "H4": -0.01, "H5": -0.56, "H6": 0.03}, "work_function_eV": {"clean": 3.36, "with_it": 3.59}, "largest_move_of_a_slab_atom_Å": 0.26, "wavenumbers_cm-1": "631i 125 215 257 332 404 519 749 862 928 1022 1176 1217 1392 1462 2906 2941 3046", "structure_Å": "C1 0.00 0.00 1.81; H2 -0.86 -0.48 2.31; C3 0.52 1.08 2.54; H4 1.57 1.39 2.40; H5 0.18 2.67 1.83; H6 0.10 1.39 3.50; Al(s) -1.31 0.63 0.08; Al(s) 0.95 -0.88 0.22; Al(s) 0.24 3.16 0.19"}}, "run_times": ["a search for a fragment's poses with the learned potential PET-MAD (90 atoms): 200 s on 16 vCPUs (AMD EPYC).", "a search for a step's saddles with the learned potential PET-MAD (90 atoms): 836 s on 16 vCPUs (AMD EPYC).", "rev-vdW-DF2 search for a saddle and its ends in our DFT code, with the learned potential PET-MAD choosing the steps (90 atoms): 819 s on 16 vCPUs (AMD EPYC).", "rev-vdW-DF2 relaxation of a slab in our DFT code (84 atoms): 28 s on 16 vCPUs (AMD EPYC).", "rev-vdW-DF2 single point on a slab in our DFT code, with a search for lower electronic states, 3 runs (84 to 90 atoms): 19 to 300 s each on 16 vCPUs (AMD EPYC).", "r²SCAN+rVV10 single point on a slab in our DFT code, with a search for lower electronic states, 2 runs (84 to 90 atoms): 89 to 164 s each on 16 vCPUs (AMD EPYC).", "optB88-vdW single point on a slab in our DFT code, with a search for lower electronic states, 2 runs (84 to 90 atoms): 42 to 64 s each on 16 vCPUs (AMD EPYC).", "RPBE single point on a slab in our DFT code, with a search for lower electronic states, 2 runs (84 to 90 atoms): 21 to 41 s each on 16 vCPUs (AMD EPYC).", "searches for saddles and their ends with a learned potential, and not DFT (90 atoms): 15 s on one shared H100.", "rev-vdW-DF2 force constants of an adsorbate by finite differences in our DFT code (90 atoms): 510 s on 16 vCPUs (AMD EPYC)."]}